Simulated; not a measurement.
{"formula": "Co4PdPt5", "space_group": "P4/mmm", "property": "magnetocrystalline anisotropy and orbital moments", "method": {"name": "r²SCAN with spin–orbit coupling, in the projected form, by second variation, summed by tetrahedra", "program": "dft", "known_error": "On 20 ferromagnetic metals in our tests, given their measured structures and orders, it had the measured easy direction for 16 and the anisotropy constant within a factor of two for 10, but another order can reverse its sign. r²SCAN has no unique form for spins that can tilt. On 60 random magnets with small cells, in the DFT code but with smearing, older PAW data and coarser k-meshes, the spin–orbit part in its multicollinear form, which we trust less, differed from the projected form's by a median of 21%, and had the other sign for 6. In the projected form, second variation came within 10% of self-consistent runs for 56 of the 58 of those that had both."}, "notes": ["The anisotropy field is 2K/M, the magnetic hardness is √(K/μ₀M²), and the bound on the energy product is for a coercivity as large as that field.", "With so heavy an element, second variation can be a third off a self-consistent result.", "The anisotropy is for 0 K, and includes the dipolar energy. We haven't tested the orbital moments against measurements.", "An element's sites are numbered as they come in the structure.", "The remaining notes are on the crystal's structure and ground state.", "r²SCAN puts the magnetic metals Cr, Fe and Co too low in energy beside many of their compounds, so one that has been made can seem unstable, most of all where that element is among its competing phases.", "r²SCAN can give a metal moments that are too large, or that the real one lacks, and can choose the wrong order."], "values": {"anisotropy_constant_MJ_per_m3": 5.11, "anisotropy_energy_meV_per_magnetic_atom": 1.1, "easy_axis": "c", "direction_is_clear_of_the_k_point_error": true, "anisotropy_field_T": 14, "magnetic_hardness_parameter": 2.86, "bound_on_the_energy_product_kJ_per_m3": 157, "spin_magnetisation_T": 0.89, "orbital_moments_μB": {"spins along c": {"Co1": 0.097, "Co2": 0.108, "Pd": 0.02, "Pt1": 0.085, "Pt2": 0.075, "Pt3": 0.086}, "spins along a": {"Co1": 0.063, "Co2": 0.082, "Pd": -0.005, "Pt1": 0.09, "Pt2": 0.099, "Pt3": 0.091}}}, "structure": {"cell": {"a": 2.693, "c": 18.889}, "sites": [["Co", "2g", 0, 0, 0.2052], ["Co", "2g", 0, 0, 0.4019], ["Pd", "1a", 0, 0, 0], ["Pt", "1d", 0.5, 0.5, 0.5], ["Pt", "2h", 0.5, 0.5, 0.1107], ["Pt", "2h", 0.5, 0.5, 0.3043]], "relaxed_in": "r²SCAN", "starting_structure": "a calculated one from the Alexandria database"}, "ground_state": {"method": "r²SCAN", "program": "dft", "energy_above_hull_meV_per_atom": 1, "magnetic_order": "ferromagnetic"}, "notes_on_the_results": {"notes": ["Spin–orbit coupling is added to the collinear state by second variation. In r²SCAN the spin moments within atomic spheres are Co1 2.23, Co2 2.21, Pd 0.22, Pt1 0.39, Pt2 0.36, Pt3 0.40 μB. The magnetic atoms are taken to be those of Co1 and Co2.", "The easy axis is c. Spins at right angles to it, along a, cost 1.09 meV per magnetic atom more, so K = 5.11 MJ/m³, to within about 0.35 from the k-points and how they are summed.", "In meV per magnetic atom, the energy along a less that along c is made of +1.07 from spin–orbit coupling in second variation with smearing, +0.05 from removing the smearing and −0.03 from the dipolar fields between the atoms (without a sample's shape). Half the change in each element's spin–orbit energy is Co −0.13, Pd −0.11, Pt +1.22. That splits what two elements cause together equally between them, and would add up to the first part if second order were exact.", "Orbital moments are means over a site's atoms, projected on orthogonalised (Löwdin) atomic orbitals, in second variation, and positive where parallel to the atom's spin.", "The dipolar part is summed over the spin density of the run without spin–orbit coupling. It leaves out each atom's field on itself, taking an atom to be all the points that lie nearest to it.", "In its projected form, r²SCAN sees the spin density only along the direction that is being tested, so a tilt of the spins away from that direction has no exchange field.", "The finest k-mesh has 2,592 points. The directions' energies are summed on it by tetrahedra, which have no smearing but converge more slowly with the k-mesh. The density, the spin and orbital moments and the elements' shares have a Gaussian smearing of 0.1 eV. The PAW data and the cutoff, of 627 eV, are the defaults of the DFT code."]}, "run_times": {"this_property": ["r²SCAN single point (10 atoms, 324 k-points, spin-polarised): 39 s on 4 vCPUs (Intel Xeon).", "NumPy and SciPy, dipolar sum over the spin density: 7 s on 4 vCPUs (Intel Xeon).", "r²SCAN single point with force-theorem magnetic anisotropy, continued from the converged state, 2 runs (10 atoms, 324 k-points, spin-polarised): 2.1 min and 6.2 min (2,592-point k-mesh for the non-self-consistent bands) on 4 vCPUs (Intel Xeon).", "Together these used 36 vCPU-minutes."]}}